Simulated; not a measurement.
{"formula": "NaIrCdH6", "space_group": "F-43m", "property": "Bader charges", "method": {"name": "r²SCAN, with Bader's analysis of the density", "program": "our DFT code", "known_error": "In our tests on over 100 crystals, our DFT code's and VASP's mean charges of an element differed by 0.01 e in the median, and by about 0.3 e at most, in perchlorates, where our DFT code's match a calculation with all the electrons."}, "notes": ["A Bader charge is not an oxidation state: in a salt it's usually smaller, and in an alloy it also counts how the atoms share the space.", "Our own script averages the atoms' charges, and gives any maximum of the density on a bond between two like atoms of a non-metal or metalloid to those atoms.", "The values leave out spin–orbit coupling.", "The remaining notes are on the crystal's structure and ground state.", "The gap in r²SCAN is typically 20 to 30% too narrow, by our tests."], "values": {"mean_charges_e": {"Na": 0.85, "Ir": -0.03, "Cd": 1.02, "H": -0.31}, "mean_basin_volumes_Å3": {"Na": 8.1, "Ir": 18.1, "Cd": 16.6, "H": 6.9}}, "structure": {"cell": {"a": 6.949}, "sites": [["Na", "4a", 0, 0, 0], ["Ir", "4c", 0.25, 0.25, 0.25], ["Cd", "4b", 0.5, 0.5, 0.5], ["H", "24g", 0.0112, 0.25, 0.25]], "relaxed_in": "r²SCAN", "starting_structure": "a calculated one, made by putting other elements into a structure from the Materials Project or the Crystallography Open Database and relaxing it with the learned potential PET-OMat"}, "ground_state": {"method": "r²SCAN", "program": "our DFT code", "energy_above_hull_meV_per_atom": 0, "magnetic_order": "none"}, "run_times": {"this_property": ["Our DFT code, r²SCAN single point with Bader charges (9 atoms, 432 k-points): 10 s on 4 vCPUs (Intel Xeon)."]}}